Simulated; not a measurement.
{"material": "amorphous Ti₀.₅Y₀.₅O₁.₂₇N₀.₃₂ on 4H-SiC", "family": "amorphous insulators on GaN and silicon carbide", "design": {"channel": "4H-SiC", "host": "Y", "guest": "Ti", "share": 0.5, "nitrogen": 0.2}, "what": "one periodic stack of amorphous Ti₀.₅Y₀.₅O₁.₂₇N₀.₃₂ and 4H-SiC(0001), with two interfaces", "formula": "Ti19Y19C120H24N15O56Si120", "method": "Quenched from the melt with the learned potential PET-MAD, and partly relaxed in r²SCAN with the channel's inner planes held. The barriers use this stack's line-up, HSE06 edges for the channel, and dielectric-dependent PBE0 edges for the vibrating glass. The channel is two mirrored halves, whose backs are capped with hydrogen and face each other across a gap.", "check_against_measurements": {"summary": "Barriers for holes were compared with 18 photoemission values from three groups, mostly of simple oxides on GaN. A change of insulator within one group's values was 0.63 eV off, against 1.03 eV for predicting no change, but among the metal oxides alone it was hardly better than predicting no change. Barriers for electrons failed the same check (1.6 eV off, no better than no change), and oxynitrides, the interface's own dipole and the other properties are unchecked.", "properties": {"barrier for holes": {"bar": "missed, with an error in a change of 0.63 eV, where 0.5 was allowed and predicting no change gives 1.03", "least_change_taken_as_resolved": "0.65 eV"}}, "failed": {"barrier for electrons": "an error in a change of 1.63 eV, against a bar of 0.50 and 1.60 for predicting no change"}}, "known_limit": "Against 12 measured cases on GaN and SiC, ten of this method's conduction edges were within about 0.8 eV, as often high as low. MgO's was about 3 eV too low, and that of an oxide of Al and Ti 1.5 eV too high. So a change in the barrier for electrons between insulators was no better than predicting none.", "caveats": ["By our own rule, a cell is partly crystallised if its cations' strongest Bragg peak is over half a perfect crystal's. Glassy ones have 0.15 to 0.4 of it, and some lie between.", "The hybrid's gaps of these glasses can miss those of real films by about 2 eV either way. Silica's is 9.9 eV against a measured 8.9 (Afanas'ev and Stesmans, 2000), and MgO's barriers on GaN are 2.3 eV for holes and 0.1 for electrons, against a measured 1.2 and 2.8 (Supardan and colleagues, 2019)."], "quench_ps": 13.8, "partly_crystallised": false, "strongest_bragg_peak_of_the_cations": 0.226, "barriers_ev": {"electrons": -0.659, "holes": 1.769}, "r2scan_gap_at_one_k_point_ev": 0.665, "largest_force_left_ev_angstrom": 0.205, "structure_from_learned_potential": {"lattice_angstrom": [[9.228, 5.328, 0.0], [-9.228, 5.328, 0.0], [0.0, 0.0, 44.018]], "sites_fractional": [["Si", 0.003, 0.507, 0.6205], ["Si", 0.1679, 0.8353, 0.6234], ["Si", 0.9974, 0.0003, 0.6237], ["Si", 0.16, 0.3297, 0.6251], ["Si", 0.3342, 0.665, 0.6233], ["Si", 0.331, 0.1697, 0.6229], ["Si", 0.4973, 0.4998, 0.6245], ["Si", 0.6638, 0.831, 0.622], ["Si", 0.5004, 0.0012, 0.6222], ["Si", 0.6634, 0.3349, 0.6228], ["Si", 0.8315, 0.6698, 0.6249], ["Si", 0.8346, 0.1625, 0.6228], ["C", 0.1708, 0.671, 0.6079], ["C", 0.3338, 0.0023, 0.6088], ["C", 0.1628, 0.1667, 0.609], ["C", 0.3292, 0.4964, 0.6096], ["C", 0.4982, 0.8332, 0.6083], ["C", 0.4985, 0.3349, 0.6085], ["C", 0.6638, 0.6646, 0.6085], ["C", 0.8316, 0.9975, 0.6078], ["C", 0.6677, 0.1679, 0.6092], ["C", 0.8319, 0.5023, 0.6088], ["C", 0.0004, 0.8344, 0.6095], ["C", 0.9983, 0.3344, 0.6087], ["Si", 0.1679, 0.6678, 0.5652], ["Si", 0.3332, 0.0002, 0.5657], ["Si", 0.1657, 0.1668, 0.5659], ["Si", 0.3324, 0.499, 0.5662], ["Si", 0.4994, 0.833, 0.5654], ["Si", 0.4998, 0.334, 0.5657], ["Si", 0.6661, 0.6659, 0.5658], ["Si", 0.8332, 0.9995, 0.5653], ["Si", 0.6669, 0.1669, 0.5657], ["Si", 0.8326, 0.5006, 0.5657], ["Si", 0.9999, 0.8336, 0.5661], ["Si", 0.0, 0.3333, 0.5656], ["C", 0.1667, 0.5, 0.5512], ["C", 0.3333, 0.8333, 0.5512], ["C", 0.1667, 1.0, 0.5512], ["C", 0.3333, 0.3333, 0.5512], ["C", 0.5, 0.6667, 0.5512], ["C", 0.5, 0.1667, 0.5512], ["C", 0.6667, 0.5, 0.5512], ["C", 0.8333, 0.8333, 0.5512], ["C", 0.6667, 1.0, 0.5512], ["C", 0.8333, 0.3333, 0.5512], ["C", 0.0, 0.6667, 0.5512], ["C", 0.0, 0.1667, 0.5512], ["Si", 0.1667, 0.5, 0.5082], ["Si", 0.3333, 0.8333, 0.5082], ["Si", 0.1667, 1.0, 0.5082], ["Si", 0.3333, 0.3333, 0.5082], ["Si", 0.5, 0.6667, 0.5082], ["Si", 0.5, 0.1667, 0.5082], ["Si", 0.6667, 0.5, 0.5082], ["Si", 0.8333, 0.8333, 0.5082], ["Si", 0.6667, 1.0, 0.5082], ["Si", 0.8333, 0.3333, 0.5082], ["Si", 0.0, 0.6667, 0.5082], ["Si", 0.0, 0.1667, 0.5082], ["C", 0.1667, 0.6667, 0.4938], ["C", 0.3333, 0.0, 0.4938], ["C", 0.1667, 0.1667, 0.4938], ["C", 0.3333, 0.5, 0.4938], ["C", 0.5, 0.8333, 0.4938], ["C", 0.5, 0.3333, 0.4938], ["C", 0.6667, 0.6667, 0.4938], ["C", 0.8333, 0.0, 0.4938], ["C", 0.6667, 0.1667, 0.4938], ["C", 0.8333, 0.5, 0.4938], ["C", 0.0, 0.8333, 0.4938], ["C", 0.0, 0.3333, 0.4938], ["Si", 0.1667, 0.6667, 0.451], ["Si", 0.3333, 0.0, 0.451], ["Si", 0.1667, 0.1667, 0.451], ["Si", 0.3333, 0.5, 0.451], ["Si", 0.5, 0.8333, 0.451], ["Si", 0.5, 0.3333, 0.451], ["Si", 0.6667, 0.6667, 0.451], ["Si", 0.8333, 0.0, 0.451], ["Si", 0.6667, 0.1667, 0.451], ["Si", 0.8333, 0.5, 0.451], ["Si", 0.0, 0.8333, 0.451], ["Si", 0.0, 0.3333, 0.451], ["C", 1.0, 0.5, 0.4368], ["C", 0.1667, 0.8333, 0.4368], ["C", 0.0, 0.0, 0.4368], ["C", 0.1667, 0.3333, 0.4368], ["C", 0.3333, 0.6667, 0.4368], ["C", 0.3333, 0.1667, 0.4368], ["C", 0.5, 0.5, 0.4368], ["C", 0.6667, 0.8333, 0.4368], ["C", 0.5, 1.0, 0.4368], ["C", 0.6667, 0.3333, 0.4368], ["C", 0.8333, 0.6667, 0.4368], ["C", 0.8333, 0.1667, 0.4368], ["Si", 1.0, 0.5, 0.3938], ["Si", 0.1667, 0.8333, 0.3938], ["Si", 0.0, 0.0, 0.3938], ["Si", 0.1667, 0.3333, 0.3938], ["Si", 0.3333, 0.6667, 0.3938], ["Si", 0.3333, 0.1667, 0.3938], ["Si", 0.5, 0.5, 0.3938], ["Si", 0.6667, 0.8333, 0.3938], ["Si", 0.5, 1.0, 0.3938], ["Si", 0.6667, 0.3333, 0.3938], ["Si", 0.8333, 0.6667, 0.3938], ["Si", 0.8333, 0.1667, 0.3938], ["C", 0.1667, 0.6667, 0.3794], ["C", 0.3333, 0.0, 0.3794], ["C", 0.1667, 0.1667, 0.3794], ["C", 0.3333, 0.5, 0.3794], ["C", 0.5, 0.8333, 0.3794], ["C", 0.5, 0.3333, 0.3794], ["C", 0.6667, 0.6667, 0.3794], ["C", 0.8333, 0.0, 0.3794], ["C", 0.6667, 0.1667, 0.3794], ["C", 0.8333, 0.5, 0.3794], ["C", 0.0, 0.8333, 0.3794], ["C", 0.0, 0.3333, 0.3794], ["H", 0.1667, 0.6667, 0.3551], ["H", 0.3333, 0.0, 0.3551], ["H", 0.1667, 0.1667, 0.3551], ["H", 0.3333, 0.5, 0.3551], ["H", 0.5, 0.8333, 0.3551], ["H", 0.5, 0.3333, 0.3551], ["H", 0.6667, 0.6667, 0.3551], ["H", 0.8333, 0.0, 0.3551], ["H", 0.6667, 0.1667, 0.3551], ["H", 0.8333, 0.5, 0.3551], ["H", 0.0, 0.8333, 0.3551], ["H", 0.0, 0.3333, 0.3551], ["Si", 0.0019, 0.5021, 0.0008], ["Si", 0.1656, 0.8296, 0.0013], ["Si", 0.0027, 0.0019, 0.9991], ["Si", 0.17, 0.3368, 0.9999], ["Si", 0.3344, 0.668, 0.0008], ["Si", 0.3319, 0.165, 0.0009], ["Si", 0.5025, 0.5027, 0.9996], ["Si", 0.6682, 0.8369, 0.9989], ["Si", 0.4995, 0.0004, 0.9993], ["Si", 0.667, 0.3337, 0.0017], ["Si", 0.8361, 0.6675, 0.0005], ["Si", 0.8332, 0.1713, 0.9989], ["C", 0.1677, 0.666, 0.0152], ["C", 0.3324, 0.9985, 0.0144], ["C", 0.1668, 0.1681, 0.0143], ["C", 0.3357, 0.5021, 0.0144], ["C", 0.501, 0.8345, 0.014], ["C", 0.4992, 0.3338, 0.0143], ["C", 0.6688, 0.6696, 0.014], ["C", 0.8358, 0.0039, 0.0129], ["C", 0.6665, 0.1663, 0.0144], ["C", 0.8352, 0.5005, 0.0149], ["C", 0.0018, 0.8358, 0.0144], ["C", 0.0012, 0.3349, 0.0139], ["Si", 0.1669, 0.6664, 0.0577], ["Si", 0.3333, 0.9997, 0.0572], ["Si", 0.1664, 0.1668, 0.0571], ["Si", 0.3339, 0.5004, 0.0571], ["Si", 0.5003, 0.8335, 0.0569], ["Si", 0.4997, 0.3336, 0.0572], ["Si", 0.6668, 0.6673, 0.0568], ["Si", 0.8338, 0.0007, 0.0565], ["Si", 0.6667, 0.1662, 0.0571], ["Si", 0.8338, 0.5001, 0.0575], ["Si", 0.0003, 0.8342, 0.0572], ["Si", 1.0, 0.3334, 0.057], ["C", 0.1667, 0.5, 0.0714], ["C", 0.3333, 0.8333, 0.0714], ["C", 0.1667, 1.0, 0.0714], ["C", 0.3333, 0.3333, 0.0714], ["C", 0.5, 0.6667, 0.0714], ["C", 0.5, 0.1667, 0.0714], ["C", 0.6667, 0.5, 0.0714], ["C", 0.8333, 0.8333, 0.0714], ["C", 0.6667, 1.0, 0.0714], ["C", 0.8333, 0.3333, 0.0714], ["C", 0.0, 0.6667, 0.0714], ["C", 0.0, 0.1667, 0.0714], ["Si", 0.1667, 0.5, 0.1144], ["Si", 0.3333, 0.8333, 0.1144], ["Si", 0.1667, 1.0, 0.1144], ["Si", 0.3333, 0.3333, 0.1144], ["Si", 0.5, 0.6667, 0.1144], ["Si", 0.5, 0.1667, 0.1144], ["Si", 0.6667, 0.5, 0.1144], ["Si", 0.8333, 0.8333, 0.1144], ["Si", 0.6667, 1.0, 0.1144], ["Si", 0.8333, 0.3333, 0.1144], ["Si", 0.0, 0.6667, 0.1144], ["Si", 0.0, 0.1667, 0.1144], ["C", 0.1667, 0.6667, 0.1287], ["C", 0.3333, 0.0, 0.1287], ["C", 0.1667, 0.1667, 0.1287], ["C", 0.3333, 0.5, 0.1287], ["C", 0.5, 0.8333, 0.1287], ["C", 0.5, 0.3333, 0.1287], ["C", 0.6667, 0.6667, 0.1287], ["C", 0.8333, 0.0, 0.1287], ["C", 0.6667, 0.1667, 0.1287], ["C", 0.8333, 0.5, 0.1287], ["C", 0.0, 0.8333, 0.1287], ["C", 0.0, 0.3333, 0.1287], ["Si", 0.1667, 0.6667, 0.1716], ["Si", 0.3333, 0.0, 0.1716], ["Si", 0.1667, 0.1667, 0.1716], ["Si", 0.3333, 0.5, 0.1716], ["Si", 0.5, 0.8333, 0.1716], ["Si", 0.5, 0.3333, 0.1716], ["Si", 0.6667, 0.6667, 0.1716], ["Si", 0.8333, 0.0, 0.1716], ["Si", 0.6667, 0.1667, 0.1716], ["Si", 0.8333, 0.5, 0.1716], ["Si", 0.0, 0.8333, 0.1716], ["Si", 0.0, 0.3333, 0.1716], ["C", 1.0, 0.5, 0.1858], ["C", 0.1667, 0.8333, 0.1858], ["C", 0.0, 0.0, 0.1858], ["C", 0.1667, 0.3333, 0.1858], ["C", 0.3333, 0.6667, 0.1858], ["C", 0.3333, 0.1667, 0.1858], ["C", 0.5, 0.5, 0.1858], ["C", 0.6667, 0.8333, 0.1858], ["C", 0.5, 1.0, 0.1858], ["C", 0.6667, 0.3333, 0.1858], ["C", 0.8333, 0.6667, 0.1858], ["C", 0.8333, 0.1667, 0.1858], ["Si", 1.0, 0.5, 0.2288], ["Si", 0.1667, 0.8333, 0.2288], ["Si", 0.0, 0.0, 0.2288], ["Si", 0.1667, 0.3333, 0.2288], ["Si", 0.3333, 0.6667, 0.2288], ["Si", 0.3333, 0.1667, 0.2288], ["Si", 0.5, 0.5, 0.2288], ["Si", 0.6667, 0.8333, 0.2288], ["Si", 0.5, 1.0, 0.2288], ["Si", 0.6667, 0.3333, 0.2288], ["Si", 0.8333, 0.6667, 0.2288], ["Si", 0.8333, 0.1667, 0.2288], ["C", 0.1667, 0.6667, 0.2431], ["C", 0.3333, 0.0, 0.2431], ["C", 0.1667, 0.1667, 0.2431], ["C", 0.3333, 0.5, 0.2431], ["C", 0.5, 0.8333, 0.2431], ["C", 0.5, 0.3333, 0.2431], ["C", 0.6667, 0.6667, 0.2431], ["C", 0.8333, 0.0, 0.2431], ["C", 0.6667, 0.1667, 0.2431], ["C", 0.8333, 0.5, 0.2431], ["C", 0.0, 0.8333, 0.2431], ["C", 0.0, 0.3333, 0.2431], ["H", 0.1667, 0.6667, 0.2674], ["H", 0.3333, 0.0, 0.2674], ["H", 0.1667, 0.1667, 0.2674], ["H", 0.3333, 0.5, 0.2674], ["H", 0.5, 0.8333, 0.2674], ["H", 0.5, 0.3333, 0.2674], ["H", 0.6667, 0.6667, 0.2674], ["H", 0.8333, 0.0, 0.2674], ["H", 0.6667, 0.1667, 0.2674], ["H", 0.8333, 0.5, 0.2674], ["H", 0.0, 0.8333, 0.2674], ["H", 0.0, 0.3333, 0.2674], ["O", 0.0632, 0.7028, 0.7653], ["Y", 0.9589, 0.4316, 0.7468], ["Y", 0.5643, 0.9266, 0.9246], ["Y", 0.8252, 0.3801, 0.9292], ["Ti", 0.8144, 0.8323, 0.6819], ["Ti", 0.6869, 0.0859, 0.7424], ["O", 0.0161, 0.0096, 0.9612], ["Ti", 0.6267, 0.7759, 0.746], ["O", 0.1586, 0.8094, 0.9638], ["O", 0.6212, 0.1811, 0.9052], ["O", 0.9836, 0.4236, 0.8427], ["Ti", 0.1882, 0.6684, 0.6829], ["Y", 0.1834, 0.9831, 0.9323], ["O", 0.8391, 0.1894, 0.9613], ["N", 0.3317, 0.7427, 0.7954], ["O", 0.8466, 0.1601, 0.6598], ["O", 0.2019, 0.9847, 0.7316], ["N", 0.4358, 0.6238, 0.744], ["N", 0.6809, 0.9626, 0.778], ["O", 0.1747, 0.3425, 0.9629], ["Y", 0.3431, 0.0335, 0.6907], ["N", 0.5014, 0.5075, 0.9605], ["O", 0.6423, 0.2412, 0.8433], ["O", 0.1304, 0.5214, 0.7111], ["O", 0.1519, 0.248, 0.7216], ["N", 0.34, 0.6639, 0.6635], ["O", 0.9273, 0.9754, 0.7159], ["O", 0.3652, 0.2305, 0.8481], ["O", 0.7022, 0.4809, 0.9081], ["O", 0.5036, 0.9989, 0.6605], ["Ti", 0.333, 0.5809, 0.7796], ["N", 0.7548, 0.7594, 0.7818], ["O", 0.8177, 0.4637, 0.7183], ["Ti", 0.4911, 0.1188, 0.8717], ["O", 0.8437, 0.6671, 0.9641], ["N", 0.8241, 0.6838, 0.6635], ["Ti", 0.3928, 0.3773, 0.8183], ["O", 0.1442, 0.3173, 0.6626], ["N", 0.5399, 0.3844, 0.7938], ["O", 0.3228, 0.6625, 0.9628], ["O", 0.4971, 0.9983, 0.9627], ["O", 0.7944, 0.9944, 0.9043], ["O", 0.7589, 0.2728, 0.7758], ["Ti", 0.5136, 0.8497, 0.6826], ["Y", 0.3141, 0.4488, 0.6969], ["Y", 0.4996, 0.3137, 0.9326], ["O", 0.2766, 0.8382, 0.9124], ["N", 0.0782, 0.0789, 0.8904], ["Y", 0.3042, 0.2064, 0.7522], ["O", 0.9254, 0.164, 0.8186], ["O", 0.179, 0.833, 0.661], ["O", 0.3164, 0.9607, 0.8549], ["O", 0.6894, 0.6419, 0.8462], ["O", 0.3294, 0.0521, 0.7877], ["O", 0.7337, 0.7113, 0.7201], ["Ti", 0.8253, 0.9519, 0.7989], ["O", 0.3242, 0.82, 0.7076], ["O", 0.7742, 0.9289, 0.8432], ["Y", 0.0033, 0.1814, 0.9328], ["O", 0.2504, 0.6642, 0.8571], ["Y", 0.7091, 0.6892, 0.9326], ["Ti", 0.3718, 0.5365, 0.9361], ["N", 0.6573, 0.8324, 0.6611], ["Y", 0.4878, 0.7918, 0.8328], ["Ti", 0.9918, 0.152, 0.698], ["Y", 0.9661, 0.833, 0.7478], ["Ti", 0.2544, 0.2423, 0.8802], ["Y", 0.79, 0.1575, 0.8591], ["O", 0.9813, 0.9991, 0.6611], ["O", 0.0506, 0.77, 0.8449], ["Ti", 0.0914, 0.4741, 0.8789], ["O", 0.1929, 0.3591, 0.8565], ["N", 0.2231, 0.2766, 0.7974], ["Ti", 0.1563, 0.6551, 0.9353], ["O", 0.6675, 0.3341, 0.9648], ["O", 0.3279, 0.1707, 0.6593], ["O", 0.8778, 0.7797, 0.8958], ["O", 0.013, 0.983, 0.7879], ["O", 0.5178, 0.0909, 0.7343], ["N", 0.87, 0.2108, 0.7214], ["O", 0.5044, 0.6899, 0.914], ["Y", 0.0854, 0.6331, 0.8092], ["O", 0.5555, 0.9774, 0.8687], ["O", 0.3584, 0.1401, 0.9006], ["Y", 0.6501, 0.4917, 0.696], ["Ti", 0.8843, 0.9333, 0.8784], ["Y", 0.8327, 0.5833, 0.866], ["Ti", 0.0943, 0.3237, 0.817], ["Y", 0.1888, 0.0228, 0.8209], ["O", 0.9392, 0.2972, 0.8973], ["Y", 0.8491, 0.3423, 0.6818], ["O", 0.4901, 0.4956, 0.6616], ["O", 0.6639, 0.3383, 0.6603], ["O", 0.67, 0.8445, 0.9618], ["Y", 0.3273, 0.8881, 0.7563], ["O", 0.4436, 0.3548, 0.7191], ["O", 0.0095, 0.5131, 0.9626], ["Ti", 0.6786, 0.3324, 0.8034], ["O", 0.0174, 0.5283, 0.6577], ["O", 0.1147, 0.4595, 0.7866], ["N", 0.4557, 0.5777, 0.813], ["O", 0.201, 0.5214, 0.9159], ["Ti", 0.6642, 0.5996, 0.8063], ["N", 0.0276, 0.5985, 0.8987], ["O", 0.3328, 0.3679, 0.9114], ["Ti", 0.1939, 0.7838, 0.8728], ["N", 0.62, 0.9098, 0.7188], ["O", 0.8136, 0.5226, 0.8132], ["O", 0.3263, 0.1533, 0.9636]]}, "structure_after_r2scan": {"lattice_angstrom": [[9.228, 5.328, 0.0], [-9.228, 5.328, 0.0], [0.0, 0.0, 44.018]], "sites_fractional": [["Si", 0.0041, 0.5078, 0.62], ["Si", 0.1683, 0.8352, 0.6231], ["Si", 0.9966, 0.9996, 0.6231], ["Si", 0.1604, 0.3293, 0.6241], ["Si", 0.3343, 0.6646, 0.6225], ["Si", 0.331, 0.1688, 0.6227], ["Si", 0.4976, 0.499, 0.624], ["Si", 0.6644, 0.8312, 0.6211], ["Si", 0.5005, 0.0009, 0.6217], ["Si", 0.6639, 0.3344, 0.6227], ["Si", 0.8311, 0.6693, 0.6244], ["Si", 0.8347, 0.1631, 0.6223], ["C", 0.1713, 0.6713, 0.6074], ["C", 0.3338, 0.0019, 0.6086], ["C", 0.1629, 0.1659, 0.6087], ["C", 0.3299, 0.4962, 0.6094], ["C", 0.4983, 0.8331, 0.6079], ["C", 0.4988, 0.3343, 0.6085], ["C", 0.6636, 0.6641, 0.6082], ["C", 0.832, 0.9981, 0.6074], ["C", 0.6677, 0.1677, 0.6091], ["C", 0.8322, 0.502, 0.6088], ["C", 0.0005, 0.8341, 0.6095], ["C", 0.9987, 0.3348, 0.6084], ["Si", 0.1681, 0.6679, 0.565], ["Si", 0.3332, 0.0001, 0.5656], ["Si", 0.1657, 0.1665, 0.5658], ["Si", 0.3325, 0.4989, 0.566], ["Si", 0.4993, 0.8329, 0.5651], ["Si", 0.4999, 0.3338, 0.5657], ["Si", 0.666, 0.6656, 0.5656], ["Si", 0.8332, 0.9996, 0.5651], ["Si", 0.6669, 0.1669, 0.5656], ["Si", 0.8325, 0.5005, 0.5657], ["Si", 1.0, 0.8334, 0.566], ["Si", 0.9999, 0.3333, 0.5655], ["C", 0.1667, 0.5, 0.5512], ["C", 0.3333, 0.8333, 0.5512], ["C", 0.1667, 1.0, 0.5512], ["C", 0.3333, 0.3333, 0.5512], ["C", 0.5, 0.6667, 0.5512], ["C", 0.5, 0.1667, 0.5512], ["C", 0.6667, 0.5, 0.5512], ["C", 0.8333, 0.8333, 0.5512], ["C", 0.6667, 1.0, 0.5512], ["C", 0.8333, 0.3333, 0.5512], ["C", 0.0, 0.6667, 0.5512], ["C", 0.0, 0.1667, 0.5512], ["Si", 0.1667, 0.5, 0.5082], ["Si", 0.3333, 0.8333, 0.5082], ["Si", 0.1667, 1.0, 0.5082], ["Si", 0.3333, 0.3333, 0.5082], ["Si", 0.5, 0.6667, 0.5082], ["Si", 0.5, 0.1667, 0.5082], ["Si", 0.6667, 0.5, 0.5082], ["Si", 0.8333, 0.8333, 0.5082], ["Si", 0.6667, 1.0, 0.5082], ["Si", 0.8333, 0.3333, 0.5082], ["Si", 0.0, 0.6667, 0.5082], ["Si", 0.0, 0.1667, 0.5082], ["C", 0.1667, 0.6667, 0.4938], ["C", 0.3333, 0.0, 0.4938], ["C", 0.1667, 0.1667, 0.4938], ["C", 0.3333, 0.5, 0.4938], ["C", 0.5, 0.8333, 0.4938], ["C", 0.5, 0.3333, 0.4938], ["C", 0.6667, 0.6667, 0.4938], ["C", 0.8333, 0.0, 0.4938], ["C", 0.6667, 0.1667, 0.4938], ["C", 0.8333, 0.5, 0.4938], ["C", 0.0, 0.8333, 0.4938], ["C", 0.0, 0.3333, 0.4938], ["Si", 0.1667, 0.6667, 0.451], ["Si", 0.3333, 0.0, 0.451], ["Si", 0.1667, 0.1667, 0.451], ["Si", 0.3333, 0.5, 0.451], ["Si", 0.5, 0.8333, 0.451], ["Si", 0.5, 0.3333, 0.451], ["Si", 0.6667, 0.6667, 0.451], ["Si", 0.8333, 0.0, 0.451], ["Si", 0.6667, 0.1667, 0.451], ["Si", 0.8333, 0.5, 0.451], ["Si", 0.0, 0.8333, 0.451], ["Si", 0.0, 0.3333, 0.451], ["C", 1.0, 0.5, 0.4368], ["C", 0.1667, 0.8333, 0.4368], ["C", 0.0, 0.0, 0.4368], ["C", 0.1667, 0.3333, 0.4368], ["C", 0.3333, 0.6667, 0.4368], ["C", 0.3333, 0.1667, 0.4368], ["C", 0.5, 0.5, 0.4368], ["C", 0.6667, 0.8333, 0.4368], ["C", 0.5, 1.0, 0.4368], ["C", 0.6667, 0.3333, 0.4368], ["C", 0.8333, 0.6667, 0.4368], ["C", 0.8333, 0.1667, 0.4368], ["Si", 1.0, 0.5, 0.3938], ["Si", 0.1667, 0.8333, 0.3938], ["Si", 0.0, 0.0, 0.3938], ["Si", 0.1667, 0.3333, 0.3938], ["Si", 0.3333, 0.6667, 0.3938], ["Si", 0.3333, 0.1667, 0.3938], ["Si", 0.5, 0.5, 0.3938], ["Si", 0.6667, 0.8333, 0.3938], ["Si", 0.5, 1.0, 0.3938], ["Si", 0.6667, 0.3333, 0.3938], ["Si", 0.8333, 0.6667, 0.3938], ["Si", 0.8333, 0.1667, 0.3938], ["C", 0.1667, 0.6667, 0.3794], ["C", 0.3333, 0.0, 0.3794], ["C", 0.1667, 0.1667, 0.3794], ["C", 0.3333, 0.5, 0.3794], ["C", 0.5, 0.8333, 0.3794], ["C", 0.5, 0.3333, 0.3794], ["C", 0.6667, 0.6667, 0.3794], ["C", 0.8333, 0.0, 0.3794], ["C", 0.6667, 0.1667, 0.3794], ["C", 0.8333, 0.5, 0.3794], ["C", 0.0, 0.8333, 0.3794], ["C", 0.0, 0.3333, 0.3794], ["H", 0.1667, 0.6667, 0.3551], ["H", 0.3333, 0.0, 0.3551], ["H", 0.1667, 0.1667, 0.3551], ["H", 0.3333, 0.5, 0.3551], ["H", 0.5, 0.8333, 0.3551], ["H", 0.5, 0.3333, 0.3551], ["H", 0.6667, 0.6667, 0.3551], ["H", 0.8333, 0.0, 0.3551], ["H", 0.6667, 0.1667, 0.3551], ["H", 0.8333, 0.5, 0.3551], ["H", 0.0, 0.8333, 0.3551], ["H", 0.0, 0.3333, 0.3551], ["Si", 0.0019, 0.5008, 0.001], ["Si", 0.1657, 0.8285, 0.0012], ["Si", 0.0015, 0.9998, 0.9991], ["Si", 0.1684, 0.3338, 0.9993], ["Si", 0.3349, 0.6666, 0.0007], ["Si", 0.3299, 0.1615, 0.0002], ["Si", 0.502, 0.4996, 0.9993], ["Si", 0.6677, 0.8349, 0.9993], ["Si", 0.4996, 0.9993, 0.9994], ["Si", 0.666, 0.3318, 0.0017], ["Si", 0.8359, 0.665, 0.0006], ["Si", 0.8326, 0.1696, 0.9989], ["C", 0.1681, 0.665, 0.015], ["C", 0.3322, 0.997, 0.0142], ["C", 0.1661, 0.1662, 0.0139], ["C", 0.3347, 0.4999, 0.0139], ["C", 0.5008, 0.833, 0.014], ["C", 0.4977, 0.3307, 0.014], ["C", 0.6684, 0.6675, 0.0138], ["C", 0.8351, 0.0023, 0.0128], ["C", 0.6664, 0.1652, 0.0144], ["C", 0.8347, 0.4985, 0.0149], ["C", 0.0015, 0.8341, 0.0142], ["C", 0.0009, 0.3334, 0.0137], ["Si", 0.1669, 0.6662, 0.0577], ["Si", 0.3331, 0.9994, 0.0571], ["Si", 0.1664, 0.1665, 0.0569], ["Si", 0.3337, 0.4999, 0.057], ["Si", 0.5002, 0.8331, 0.057], ["Si", 0.4991, 0.3328, 0.0571], ["Si", 0.6666, 0.6668, 0.0568], ["Si", 0.8338, 0.0006, 0.0565], ["Si", 0.6667, 0.166, 0.0571], ["Si", 0.8337, 0.4996, 0.0575], ["Si", 0.0003, 0.834, 0.0572], ["Si", 0.9999, 0.3331, 0.0569], ["C", 0.1667, 0.5, 0.0714], ["C", 0.3333, 0.8333, 0.0714], ["C", 0.1667, 1.0, 0.0714], ["C", 0.3333, 0.3333, 0.0714], ["C", 0.5, 0.6667, 0.0714], ["C", 0.5, 0.1667, 0.0714], ["C", 0.6667, 0.5, 0.0714], ["C", 0.8333, 0.8333, 0.0714], ["C", 0.6667, 1.0, 0.0714], ["C", 0.8333, 0.3333, 0.0714], ["C", 0.0, 0.6667, 0.0714], ["C", 0.0, 0.1667, 0.0714], ["Si", 0.1667, 0.5, 0.1144], ["Si", 0.3333, 0.8333, 0.1144], ["Si", 0.1667, 1.0, 0.1144], ["Si", 0.3333, 0.3333, 0.1144], ["Si", 0.5, 0.6667, 0.1144], ["Si", 0.5, 0.1667, 0.1144], ["Si", 0.6667, 0.5, 0.1144], ["Si", 0.8333, 0.8333, 0.1144], ["Si", 0.6667, 1.0, 0.1144], ["Si", 0.8333, 0.3333, 0.1144], ["Si", 0.0, 0.6667, 0.1144], ["Si", 0.0, 0.1667, 0.1144], ["C", 0.1667, 0.6667, 0.1287], ["C", 0.3333, 0.0, 0.1287], ["C", 0.1667, 0.1667, 0.1287], ["C", 0.3333, 0.5, 0.1287], ["C", 0.5, 0.8333, 0.1287], ["C", 0.5, 0.3333, 0.1287], ["C", 0.6667, 0.6667, 0.1287], ["C", 0.8333, 0.0, 0.1287], ["C", 0.6667, 0.1667, 0.1287], ["C", 0.8333, 0.5, 0.1287], ["C", 0.0, 0.8333, 0.1287], ["C", 0.0, 0.3333, 0.1287], ["Si", 0.1667, 0.6667, 0.1716], ["Si", 0.3333, 0.0, 0.1716], ["Si", 0.1667, 0.1667, 0.1716], ["Si", 0.3333, 0.5, 0.1716], ["Si", 0.5, 0.8333, 0.1716], ["Si", 0.5, 0.3333, 0.1716], ["Si", 0.6667, 0.6667, 0.1716], ["Si", 0.8333, 0.0, 0.1716], ["Si", 0.6667, 0.1667, 0.1716], ["Si", 0.8333, 0.5, 0.1716], ["Si", 0.0, 0.8333, 0.1716], ["Si", 0.0, 0.3333, 0.1716], ["C", 1.0, 0.5, 0.1858], ["C", 0.1667, 0.8333, 0.1858], ["C", 0.0, 0.0, 0.1858], ["C", 0.1667, 0.3333, 0.1858], ["C", 0.3333, 0.6667, 0.1858], ["C", 0.3333, 0.1667, 0.1858], ["C", 0.5, 0.5, 0.1858], ["C", 0.6667, 0.8333, 0.1858], ["C", 0.5, 1.0, 0.1858], ["C", 0.6667, 0.3333, 0.1858], ["C", 0.8333, 0.6667, 0.1858], ["C", 0.8333, 0.1667, 0.1858], ["Si", 1.0, 0.5, 0.2288], ["Si", 0.1667, 0.8333, 0.2288], ["Si", 0.0, 0.0, 0.2288], ["Si", 0.1667, 0.3333, 0.2288], ["Si", 0.3333, 0.6667, 0.2288], ["Si", 0.3333, 0.1667, 0.2288], ["Si", 0.5, 0.5, 0.2288], ["Si", 0.6667, 0.8333, 0.2288], ["Si", 0.5, 1.0, 0.2288], ["Si", 0.6667, 0.3333, 0.2288], ["Si", 0.8333, 0.6667, 0.2288], ["Si", 0.8333, 0.1667, 0.2288], ["C", 0.1667, 0.6667, 0.2431], ["C", 0.3333, 0.0, 0.2431], ["C", 0.1667, 0.1667, 0.2431], ["C", 0.3333, 0.5, 0.2431], ["C", 0.5, 0.8333, 0.2431], ["C", 0.5, 0.3333, 0.2431], ["C", 0.6667, 0.6667, 0.2431], ["C", 0.8333, 0.0, 0.2431], ["C", 0.6667, 0.1667, 0.2431], ["C", 0.8333, 0.5, 0.2431], ["C", 0.0, 0.8333, 0.2431], ["C", 0.0, 0.3333, 0.2431], ["H", 0.1667, 0.6667, 0.2674], ["H", 0.3333, 0.0, 0.2674], ["H", 0.1667, 0.1667, 0.2674], ["H", 0.3333, 0.5, 0.2674], ["H", 0.5, 0.8333, 0.2674], ["H", 0.5, 0.3333, 0.2674], ["H", 0.6667, 0.6667, 0.2674], ["H", 0.8333, 0.0, 0.2674], ["H", 0.6667, 0.1667, 0.2674], ["H", 0.8333, 0.5, 0.2674], ["H", 0.0, 0.8333, 0.2674], ["H", 0.0, 0.3333, 0.2674], ["O", 0.0722, 0.7151, 0.7667], ["Y", 0.9619, 0.4325, 0.7469], ["Y", 0.5611, 0.9143, 0.9264], ["Y", 0.8243, 0.3798, 0.9307], ["Ti", 0.8119, 0.8294, 0.6822], ["Ti", 0.6889, 0.0761, 0.7387], ["O", 0.0115, 0.0049, 0.9609], ["Ti", 0.6329, 0.7736, 0.7472], ["O", 0.1593, 0.8076, 0.9635], ["O", 0.6173, 0.1928, 0.9073], ["O", 0.9944, 0.4223, 0.8425], ["Ti", 0.1903, 0.6704, 0.6829], ["Y", 0.1675, 0.9691, 0.932], ["O", 0.8379, 0.186, 0.961], ["N", 0.3397, 0.7492, 0.7959], ["O", 0.8466, 0.1614, 0.6594], ["O", 0.2035, 0.9867, 0.731], ["N", 0.4408, 0.6229, 0.7467], ["N", 0.7001, 0.9733, 0.7748], ["O", 0.1699, 0.3355, 0.9621], ["Y", 0.3472, 0.0358, 0.6906], ["N", 0.5017, 0.5015, 0.9601], ["O", 0.6481, 0.2372, 0.845], ["O", 0.1295, 0.5187, 0.7101], ["O", 0.1495, 0.2475, 0.7201], ["N", 0.3413, 0.6653, 0.6628], ["O", 0.9295, 0.9759, 0.7155], ["O", 0.3559, 0.2255, 0.8461], ["O", 0.7051, 0.4855, 0.9085], ["O", 0.5028, 0.9957, 0.66], ["Ti", 0.3441, 0.5818, 0.7826], ["N", 0.7649, 0.7654, 0.7831], ["O", 0.8252, 0.4691, 0.7175], ["Ti", 0.5001, 0.117, 0.8734], ["O", 0.8447, 0.6617, 0.9642], ["N", 0.8226, 0.6836, 0.6633], ["Ti", 0.4037, 0.3981, 0.8212], ["O", 0.1439, 0.3169, 0.6616], ["N", 0.5646, 0.4154, 0.8007], ["O", 0.3267, 0.6619, 0.9623], ["O", 0.4983, 0.9975, 0.9628], ["O", 0.7896, 0.9802, 0.904], ["O", 0.7766, 0.3102, 0.7796], ["Ti", 0.5138, 0.8465, 0.6814], ["Y", 0.3125, 0.4454, 0.6956], ["Y", 0.4943, 0.3023, 0.9323], ["O", 0.2879, 0.8385, 0.9132], ["N", 0.0629, 0.0786, 0.8827], ["Y", 0.2928, 0.2079, 0.7522], ["O", 0.9422, 0.172, 0.8166], ["O", 0.1822, 0.8335, 0.6607], ["O", 0.3417, 0.954, 0.8517], ["O", 0.7537, 0.7167, 0.8522], ["O", 0.3309, 0.0611, 0.7864], ["O", 0.7356, 0.709, 0.7209], ["Ti", 0.8357, 0.9656, 0.7986], ["O", 0.3262, 0.8197, 0.7078], ["O", 0.7641, 0.9457, 0.841], ["Y", 0.9954, 0.1718, 0.9326], ["O", 0.2567, 0.6618, 0.8579], ["Y", 0.7122, 0.688, 0.9335], ["Ti", 0.3724, 0.527, 0.9357], ["N", 0.6593, 0.8327, 0.6601], ["Y", 0.4884, 0.8103, 0.8349], ["Ti", 0.9903, 0.1493, 0.6963], ["Y", 0.9728, 0.8397, 0.7483], ["Ti", 0.2504, 0.234, 0.879], ["Y", 0.8051, 0.1614, 0.8589], ["O", 0.9767, 0.9961, 0.6606], ["O", 0.0706, 0.784, 0.8471], ["Ti", 0.0987, 0.4755, 0.88], ["O", 0.2089, 0.3688, 0.8551], ["N", 0.2575, 0.3388, 0.7937], ["Ti", 0.1629, 0.6544, 0.9367], ["O", 0.6648, 0.3323, 0.9648], ["O", 0.3275, 0.1692, 0.6591], ["O", 0.91, 0.7995, 0.9024], ["O", 0.0281, 0.9982, 0.7875], ["O", 0.5237, 0.0871, 0.7326], ["N", 0.8714, 0.212, 0.7204], ["O", 0.5049, 0.6796, 0.9133], ["Y", 0.0923, 0.6404, 0.8101], ["O", 0.5682, 0.9835, 0.8736], ["O", 0.3449, 0.1256, 0.8988], ["Y", 0.6502, 0.4885, 0.6963], ["Ti", 0.8692, 0.9132, 0.8769], ["Y", 0.856, 0.6062, 0.8715], ["Ti", 0.1026, 0.3396, 0.817], ["Y", 0.195, 0.0167, 0.8219], ["O", 0.9421, 0.2993, 0.8978], ["Y", 0.8573, 0.349, 0.6812], ["O", 0.4911, 0.4948, 0.6613], ["O", 0.6671, 0.3387, 0.6604], ["O", 0.6686, 0.84, 0.962], ["Y", 0.3296, 0.8926, 0.7566], ["O", 0.4397, 0.3487, 0.7188], ["O", 0.0127, 0.5128, 0.9626], ["Ti", 0.6992, 0.3584, 0.809], ["O", 0.0227, 0.5328, 0.657], ["O", 0.1182, 0.4731, 0.7866], ["N", 0.4828, 0.6042, 0.8179], ["O", 0.2037, 0.5177, 0.9162], ["Ti", 0.6855, 0.6299, 0.8129], ["N", 0.0407, 0.6034, 0.8991], ["O", 0.332, 0.3606, 0.9105], ["Ti", 0.2124, 0.7896, 0.8737], ["N", 0.6223, 0.8989, 0.7175], ["O", 0.8303, 0.5476, 0.8205], ["O", 0.3191, 0.1447, 0.9627]]}, "definitions": "The barrier for holes is the channel's valence edge less the insulator's, and that for electrons is the insulator's conduction edge less the channel's. By our own rule, the glass's valence edge passes over one filled level for every 20 anions, which in oxides usually puts it 0.2 to 0.7 eV under the highest, and with nitrogen can put it further. Its conduction edge passes over up to as many empty levels that are spread over fewer than ten atoms.", "run_times": ["r²SCAN and HSE06 on the channel's crystal (8 atoms): 8 s on 16 vCPUs (Intel Xeon).", "melt, quench and vibrations of the glass with PET-MAD, 6 runs (104 atoms): 1,486 to 3,245 s each on 4 vCPUs (AMD EPYC).", "r²SCAN relaxation of the glass in the DFT code, 6 runs (104 atoms): 222 to 560 s each on 16 vCPUs (AMD EPYC).", "levels of the glass in the DFT code, once with HSE06 and twice with dielectric-dependent PBE0, 6 runs (104 atoms): 264 to 636 s each on 16 vCPUs (AMD EPYC, Intel Xeon).", "melt and quench of the insulator on the channel with PET-MAD, 10 runs (277 atoms): 1,412 to 1,787 s each on 16 vCPUs (AMD EPYC).", "r²SCAN relaxation of the stack in the DFT code, 10 runs (373 atoms): 237 to 452 s each on 16 vCPUs (AMD EPYC, Intel Xeon)."]}